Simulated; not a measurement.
{"formula": "CsRb2YI6", "space_group": "R3", "property": "orbital make-up of the electronic states", "method": {"name": "r²SCAN+rVV10, with Löwdin's projections of the states", "program": "our DFT code", "known_error": "In our tests on 61 crystals, our DFT code and VASP agreed within 0.05 eV on a centre and 1 point on a share nine times in ten, but another choice of orbitals often changes a share by 10 to 60% of itself, and typically moves a centre by 0.1 eV, or by 0.3 for an early metal's d and 0.7 for a metal's p."}, "notes": ["Our DFT code projects the states on free atoms' orbitals, made orthogonal by Löwdin's method, and our own script averages over energy, so counts and shares are approximate.", "A shell's centre is the mean energy of the middle 80% of its filled states, over all its element's atoms, and its marks are the means around their 10% and 90% points. Its count includes its share of the bonds, so a formally empty shell has one too.", "Energies are from the valence-band top, and states are counted down to −17 eV. A shell may have gaps between its marks, so its centre is a mean and needn't be a level. Weight in a distant band can pull a mark far out, and the centre too.", "The shares of the highest filled and the lowest empty state are means over any states that are degenerate with them. Those within 0.3 eV can differ, since a flatter band nearby can outweigh that state.", "The rest of the states lies in shells that aren't named, such as most elements' outer s, or in no orbital, as between the atoms. Most metals' empty p shells aren't projected on, so their neighbours' counts and shares take in part of that weight.", "The empty d shell of Cs isn't projected on, so the other atoms' shares take in part of that weight.", "The d shell of Y is wide enough to take in part of the neighbours' states, so its weight in the filled states can be too high.", "These states are calculated without spin–orbit coupling, which would split Cs 5p, I 5p and Rb 4p.", "The remaining notes are on the crystal's structure and ground state.", "The gap of a halide in r²SCAN+rVV10 is typically 25 to 35% too narrow, by our tests.", "With spin–orbit coupling a gap in r²SCAN+rVV10 is usually too narrow, so it needn't be nearer the real one than the gap without."], "values": {"filled_shells": {"Cs 5p": {"electrons_per_atom": 6.0, "centre_eV": -7.06, "lower_mark_eV": -7.1, "upper_mark_eV": -7.0}, "Rb 4p": {"electrons_per_atom": 6.0, "centre_eV": -9.66, "lower_mark_eV": -9.7, "upper_mark_eV": -9.6}, "Y 4d": {"electrons_per_atom": 1.7, "centre_eV": null, "lower_mark_eV": null, "upper_mark_eV": -1.0}, "I 5p": {"electrons_per_atom": 5.6, "centre_eV": -0.8, "lower_mark_eV": -1.6, "upper_mark_eV": -0.1}}, "shares_within_0.3_eV_of_the_valence_band_top_percent": {"I 5p": 98, "the rest": 1}, "shares_within_0.3_eV_of_the_conduction_band_bottom_percent": {"Y 4d": 81, "I 5p": 9, "the rest": 9}, "shares_of_the_highest_filled_state_percent": {"I 5p": 99, "the rest": 1}, "shares_of_the_lowest_empty_state_percent": {"Y 4d": 78, "I 5p": 8, "the rest": 14}}, "structure": {"cell": {"a": 9.007, "c": 22.011}, "sites": [["Cs", "3a", 0, 0, 0], ["Rb", "3a", 0, 0, 0.206], ["Rb", "3a", 0, 0, 0.7269], ["Y", "3a", 0, 0, 0.5138], ["I", "9b", 0.0001, 0.7326, 0.598], ["I", "9b", 0.0735, 0.3687, 0.1042]], "relaxed_in": "r²SCAN+rVV10", "starting_structure": "a calculated one from the Alexandria database"}, "ground_state": {"method": "r²SCAN+rVV10", "program": "our DFT code", "energy_above_hull_meV_per_atom": 63, "magnetic_order": "none"}, "notes_on_the_results": {"notes": ["Part of Y 4d lies far down, among the s bands, which pull its lower mark down to −9.3 eV, and can pull its centre too, which comes out at −1.92 eV, so neither is given as a value.", "The highest energy at which Cs 5p holds most of the states is −7.02 eV, and the next band begins 4.70 eV above that. The highest energy at which Rb 4p holds most of the states is −9.57 eV, and the next band begins 2.45 eV above that."]}, "run_times": {"this_property": ["Our DFT code, r²SCAN+rVV10 single point with density of states (10 atoms, 4×4×4 k-mesh, 8×8×8 k-mesh for the density of states): 74 s on 16 vCPUs (Intel Xeon)."]}}